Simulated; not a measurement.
{"formula": "Ra2EuTeO6", "space_group": "Fm-3m", "property": "electric field gradients and quadrupole couplings", "method": {"name": "r²SCAN", "program": "dft", "known_error": "In our tests on 74 crystals, none a known magnet or with a U, 83 quadrupole couplings lay typically 10% from the measured ones, but small ones can be far off, and in four salts with nearly degenerate d orbitals Fe's Mössbauer splittings were mostly 1.6 to 3 times too large."}, "notes": ["The gradients are for atoms at rest. Vzz is the tensor's principal value of largest size. A coupling is the size of eQVzz/h, for the isotope's tabulated quadrupole moment Q (Stone, IAEA, INDC(NDS)-0833, 2021).", "Spin–orbit coupling is left out, which can move the gradients at and beside Eu and Te. In our tests it moved some heavy elements' by next to nothing, and Bi's in Bi₂Se₃ by over half.", "The gradients are those of the magnetic state, whose order, uneven filling of the orbitals or slight distortion can give a site a gradient or an asymmetry that the structure's symmetry forbids. Where it makes a site's atoms differ, the largest is given. An NQR line leaves out the hyperfine field of that order, which would split it.", "The remaining notes are on the crystal's structure and ground state.", "Nearly all the compounds of Ra from which the hull is built are copies of like elements' compounds, so a missing competing phase is likelier than usual.", "r²SCAN can make the volume of a compound of divalent Eu 5% too small.", "r²SCAN can choose the wrong magnetic order in a metal."], "caution": "The crystal's structure or ground state is in some doubt; see the notes after the results.", "values": {"sites": {"Ra": {"Vzz_1e21_V_per_m2": 0.0}, "Eu": {"Vzz_1e21_V_per_m2": 0.0}, "Te": {"Vzz_1e21_V_per_m2": 0.0}, "O": {"Vzz_1e21_V_per_m2": 9.42, "asymmetry": 0.0, "Vzz_axis": "along ⟨100⟩ (towards a neighbouring Te)", "isotope": "17O", "quadrupole_coupling_size_MHz": 5.83, "highest_NQR_line_MHz": 1.75}}}, "structure": {"cell": {"a": 8.69}, "sites": [["Ra", "8c", 0.25, 0.25, 0.25], ["Eu", "4a", 0, 0, 0], ["Te", "4b", 0.5, 0.5, 0.5], ["O", "24e", 0.2739, 0, 0]], "relaxed_in": "r²SCAN", "starting_structure": "a guess, made by putting other elements into another crystal's structure, with its cell estimated from like compounds, by learned potentials and a fit to DFT's volumes"}, "ground_state": {"method": "r²SCAN", "program": "dft", "energy_above_hull_meV_per_atom": 0, "magnetic_order": "ferromagnetic", "kind_of_order_is_decided_in_this_method": false}, "notes_on_the_results": {"notes": ["Among the atoms of O, Vzz lies along 3 different directions.", "By Löwdin's projections, O's p orbital along the axis of Vzz holds 1.50 electrons, and the two across it 1.76 each on average. These counts move charge from anions to cations, so they compare only between sites with like neighbours, and to about 0.03 electron. In our tests such counts followed large changes of a gradient, but not always those of about 10%.", "The remaining notes are on the crystal's structure and ground state.", "The crystal's relaxation began in space group R-3 with 10 atoms in the primitive cell, and ended within 0.03 Å of the higher symmetry of space group Fm-3m.", "The magnetic order is undecided, since the lowest states are too close to rank with confidence.", "r²SCAN puts europium's filled 4f states too high, which often closes a gap, and then makes its magnetic order unreliable. In that functional the crystal's electrons nearly fill whole bands, so the real one may well be a semiconductor.", "Spin–orbit coupling takes the ground state's density of states at the Fermi level from 0.10 to 0.00 per eV per atom."]}, "run_times": {"this_property": ["r²SCAN single point with electric field gradients, 2 runs (10 atoms, spin-polarised): 1.8 min (11×11×11 k-mesh) and 3.9 min (2,646 k-points) on 16 vCPUs (Intel Xeon).", "r²SCAN single point (10 atoms, 8×8×8 k-mesh, spin-polarised): 82 s on 16 vCPUs (Intel Xeon).", "Together these used 1.9 vCPU-hours."]}}